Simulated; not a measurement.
{"formula": "ZnWN2", "space_group": "P6_3/mmc", "property": "Seebeck coefficient against doping and temperature", "of": {"carriers": "holes"}, "method": {"name": "Boltzmann equation at a constant relaxation time, on r²SCAN's bands with spin–orbit coupling", "program": "The DFT code and BoltzTraP2 26.3.1", "known_error": "In our tests on 18 doped crystals with gaps under 1 eV in r²SCAN, it missed 76 measured coefficients by 24 μV/K in the median, and nine in ten by under 100. Our checks add no k-points between the lines that a note describes, so a value can occasionally be off by several times what they show, above all where many bands cross near an edge, as in a supercell."}, "notes": ["Each mass is that of one parabolic band with as many holes and the same conductivity or Seebeck coefficient. Those are of the holes alone, and count the undoped crystal's own among them.", "The values without an axis are for grains of all orientations side by side.", "While one sign of carrier conducts, the coefficient depends on how the relaxation time changes with energy, and not on its length. The second set of values has scattering in proportion to the density of states, which in doped crystals missed measurements by more, nearly always falling short, and sometimes had the wrong sign.", "The highest power factor is sought among the dopings of 10¹⁷ to 10²¹ per cm³ that give the coefficient the carriers' own sign, and leave the Fermi level within 0.5 eV of the gap.", "Doping only moves the Fermi level in the static crystal's bands, which is crude at 10²¹ per cm³. Phonon drag and polarons are left out, and whether the crystal can be so doped or so heated isn't calculated."], "caution": "Some of these results are doubtful; see the notes after them.", "values": {"net_doping_per_cm3": [1e+18, 1e+19, 1e+20, 1e+21], "seebeck_coefficient_microvolt_per_K": {"300 K": [442, 248, 89, null], "600 K": [194, 328, 153, null], "900 K": [-82, 153, 196, 62]}, "seebeck_coefficient_with_scattering_by_density_of_states_microvolt_per_K": {"300 K": [397, 207, 62, null], "600 K": [370, 289, 116, null], "900 K": [190, 261, 155, 31]}, "seebeck_coefficient_by_axis_microvolt_per_K": {"a": {"300 K": [442, 249, 89, null], "600 K": [237, 330, 154, null], "900 K": [-35, 184, 196, 62]}, "c": {"300 K": [441, 248, 88, null], "600 K": [null, 325, 153, null], "900 K": [-163, null, 195, null]}}, "conductivity_over_relaxation_time_1e18_per_ohm_m_s": {"300 K": [0.042, 0.42, 4.1, null], "600 K": [0.074, 0.42, 4.1, null], "900 K": [0.56, 0.67, 4.0, 37]}, "conductivity_over_relaxation_time_by_axis_1e18_per_ohm_m_s": {"a": {"300 K": [0.044, 0.43, 4.3, null], "600 K": [0.074, 0.43, 4.3, null], "900 K": [0.53, 0.67, 4.2, 38]}, "c": {"300 K": [0.038, 0.38, 3.7, null], "600 K": [0.074, 0.38, 3.7, null], "900 K": [0.61, 0.66, 3.7, null]}}, "undoped_seebeck_coefficient_microvolt_per_K": {"300 K": -220, "600 K": -144, "900 K": -114}, "undoped_seebeck_coefficient_with_scattering_by_density_of_states_microvolt_per_K": {"300 K": 402, "600 K": 227, "900 K": 172}, "undoped_seebeck_coefficient_by_axis_microvolt_per_K": {"a": {"300 K": -126, "600 K": -86, "900 K": -68}, "c": {"300 K": -379, "600 K": -243, "900 K": -193}}, "undoped_conductivity_over_relaxation_time_1e18_per_ohm_m_s": {"300 K": 0.0002, "600 K": 0.065, "900 K": 0.56}, "undoped_conductivity_over_relaxation_time_by_axis_1e18_per_ohm_m_s": {"a": {"300 K": 0.00019, "600 K": 0.061, "900 K": 0.53}, "c": {"300 K": 0.00023, "600 K": 0.072, "900 K": 0.63}}, "undoped_carriers_of_each_sign_per_cm3": {"300 K": 2000000000000000.0, "600 K": 6.7e+17, "900 K": 6.1e+18}, "fermi_level_below_the_valence_band_top_eV": {"300 K": [-0.07, 0.0, 0.11, null], "600 K": [-0.17, -0.07, 0.09, null], "900 K": [-0.18, -0.13, 0.06, 0.49]}, "conductivity_mass_in_electron_masses": {"300 K": [0.67, 0.68, 0.68, null], "600 K": [0.68, 0.68, 0.69, null], "900 K": [0.69, 0.69, 0.7, 0.77]}, "seebeck_mass_in_electron_masses": {"300 K": [0.67, 0.67, 0.68, null], "600 K": [0.68, 0.68, 0.68, null], "900 K": [0.68, 0.68, 0.68, 0.7]}, "highest_power_factor_over_relaxation_time_1e10_W_per_m_K2_s": {"300 K": 3.5, "600 K": 9.7, "900 K": 18}, "doping_at_that_power_factor_per_cm3": {"300 K": 5e+19, "600 K": 1e+20, "900 K": 3e+20}, "seebeck_coefficient_at_that_power_factor_microvolt_per_K": {"300 K": 129, "600 K": 130, "900 K": 128}, "gap_of_these_bands_eV": 0.49}, "structure": {"cell": {"a": 2.904, "c": 10.768}, "sites": [["Zn", "2a", 0, 0, 0], ["W", "2c", "1/3", "2/3", 0.25], ["N", "4f", "1/3", "2/3", 0.6294]], "relaxed_in": "r²SCAN", "starting_structure": "a calculated one from the Open Quantum Materials Database"}, "ground_state": {"method": "r²SCAN", "program": "dft", "energy_above_hull_meV_per_atom": 35, "magnetic_order": "none"}, "notes_on_the_results": {"notes": ["The undoped crystal's own electrons and holes change the coefficient by 10 μV/K or more up to 10¹⁸ per cm³ at 600 K and up to 10¹⁹ at 900 K, and the second set's often at heavier doping and lower temperature too. Those values, of which some even have their sign reversed, hang on the gap, and on giving electrons and holes the same relaxation time. r²SCAN usually makes a gap too narrow. HSE06 gives these bands a gap of 0.95 eV.", "The bands have a gap of 0.49 eV, against a gap of 0.50 eV without spin–orbit coupling.", "Within 0.3 eV of their top, the valence bands have maxima at Γ (one valley).", "The sums count the calculated bands' states within 1.2 eV of the band edges, with BoltzTraP2's limit on the Fermi function's argument (fd._FD_XMAX) set to 60. For the second set, our script finds the mean squared velocity at each energy in bins of 0.005 meV, on up to eight randomly shifted k-meshes.", "BoltzTraP2 interpolated the bands from 414 k-points that symmetry leaves distinct, and misses further points near the edges by about 1 meV. The crystal's lattice planes lie up to 10.8 Å apart, so each k-point near a band edge was put on a line of 16 across the zone, at right angles to those planes. As a check, the sums were repeated with lines of half as many, and with a Fourier series that is smoother from one line to the next, each time with other random shifts. That changes the given tables of Seebeck coefficients and conductivities by 5% or less, with a coefficient's size taken as at least 86 μV/K and at most 500. Any that it changes by over 5%, or doesn't give, is null, as is an axis's coefficient wherever its conductivity is. So is any mass or power factor that rests on one, or itself changes by over 10%, or whose best doping isn't settled.", "The undoped values hang on the gap, and the coefficient above all on the assumption that electrons and holes have the same relaxation time. At 300, 600 and 900 K the two sets disagree even in its sign, so the bands alone don't settle it. At 300 K they hold only for a perfect crystal, since a real one's defects can outnumber so few carriers.", "A Seebeck coefficient is also null where the Fermi level would lie over 0.5 eV beyond the gap, which wasn't calculated.", "The remaining notes are on the crystal's structure and ground state.", "Another structure of this formula, one built by analogy with a form of ZnMoN₂, in space group P6_3mc, lies 24 meV per atom below the crystal.", "In r²SCAN, a gap as narrow as this crystal's is often half the real one, or less."]}, "run_times": {"this_property": ["r²SCAN+SOC single point with band energies, 2 runs (8 atoms, 300 k-points): 7 s (bands at 63 k-points) and 7 s (bands at 112 k-points) on 16 vCPUs (AMD EPYC).", "r²SCAN+SOC single point with band energies (8 atoms, 300 k-points, bands at 21 k-points): 11 s on 4 vCPUs (AMD EPYC).", "r²SCAN+SOC single point with band energies, 2 runs (8 atoms, 300 k-points, bands at 132 k-points): 17 s each on 4 vCPUs (AMD EPYC).", "BoltzTraP2, band interpolation and Boltzmann transport, 3 runs (8 atoms, 4 bands): from 15 s to 21 s (both of those: 414 irreducible k-points) on 4 vCPUs (AMD EPYC), summing to 55 s.", "BoltzTraP2, band interpolation and search for valleys (8 atoms, 4 bands, 156 irreducible k-points): 4 s on 4 vCPUs (AMD EPYC).", "Together these used 11 vCPU-minutes."]}}